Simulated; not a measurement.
{"material": "amorphous SiO₂/largely crystalline HfO₂ with an oxide layer of 75% Mg and 25% Pr", "family": "dipole layers between amorphous silica and largely crystalline hafnia", "design": {"dopant": "Mg", "codopant": "Pr", "share": 25}, "added_cations_1e14_per_cm2": {"Mg": 5.44, "Pr": 1.81}, "method": "Learned potentials made this structure. NEP89 quenched the two films, and PET-MAD relaxed them, and then, with every mass set to 25 u, melted the middle of the stack at 5000 K, held it at 3200 K for 4.5 ps, cooled it to 1400 K in 9 ps and then to 100 K, and relaxed it. r²SCAN in our DFT code at 500 eV (PAW, Γ point, dipole correction) then relaxed it for up to 12 steps, towards 0.12 eV/Å. Atoms tagged 0 stayed where the potentials put them, and those tagged 2 moved as one body. The undoped stacks' and crystalline oxides' values were calculated beforehand in our DFT code, with the same PAW files. A threshold shift is the vacuum step of a blank, which is the same stack with a layer of HfO₂, less this stack's. The learned potential is poor for open 4f shells, so it melted La in place of Pr, and only the DFT relaxation tells the two apart. There Pr is trivalent, with its 4f electrons held in the core, so their levels are left out of the gap.", "check_against_measurements": "This method missed its check: for six elements, differences between mean shifts were 0.32 V off, where 0.25 was allowed and predicting no change gives 0.44. That supports a large change's direction, and not its size. The other quantities are unchecked. No measured shift was compared for Pr.", "limits": "There is no silicon channel, gate metal or fixed charge, and the layer was put at the interface by hand. The potentials have no explicit long-range electrostatics. PET-MAD's energies favour large dipoles more than r²SCAN's do, so it probably exaggerates differences between layers. The slab's free faces can set its gap. The melt's height is fixed by an assumed volume for each oxide, which the added thickness mostly repeats.", "note": "This is one small glass. Its step scatters from glass to glass by 0.6 to 1.2 V, depending on the layer, so only the mean of many is a prediction. A state's shares are as our DFT code divides it among the atoms, and another division would give other shares.", "caution": "Some of these results are doubtful; see the notes after them.", "zero_of_the_shifts": "The blank only adds HfO₂ to HfO₂, which should shift nothing, yet its vacuum step lies 0.26 ± 0.05 V from that of the stack with no layer, for an unknown cause. So the zero of these shifts is unsure by about that much, and those from the blank were mostly more negative than the measured ones.", "threshold_shift_of_all_cells_V": {"mean": -0.412, "standard_error": 0.072, "cells": 128, "mean_from_the_stack_with_no_layer": -0.147}, "r2SCAN": {"vacuum_step_hafnia_less_silica_eV": -0.88, "slab_gap_eV": 4.264, "highest_filled_state_shares": {"Si": 0.0, "O": 0.95, "Hf": 0.05, "Mg": 0.0, "Pr": 0.0}, "lowest_empty_state_shares": {"Si": 0.01, "O": 0.47, "Hf": 0.5, "Mg": 0.01, "Pr": 0.01}, "threshold_shift_V": -0.721, "largest_force_left_eV_per_angstrom": 0.07, "dopants": {"Mg": {"effective_coordination_number": 4.58, "oxygen_bond_angstrom": 2.046, "share_of_its_oxygens_on_Si": 0.55, "share_of_its_oxygens_on_Hf": 0.59}, "Pr": {"effective_coordination_number": 6.39, "oxygen_bond_angstrom": 2.429, "share_of_its_oxygens_on_Si": 0.54, "share_of_its_oxygens_on_Hf": 0.62}}, "Si_O_Si_bridges": 38, "oxygens_on_one_Si": 21, "O_O_bonds": 0}, "structure_from_the_learned_potentials": {"cell_angstrom": [10.5, 10.5, 28.0], "elements": "Si Si Si Si O Si O O O O O O O O Si O Si O O O O Si Si O Si O Si Si O Si O Si O O Si O O Si Si O Si O O O Si O Si O O O O O O O O Si O O O Si O O O O O O Si O O O Si O O O O Hf Hf Hf O O Hf O Hf O Hf O O Hf O O Hf Hf O O Hf Hf O O Hf Hf O O O O Hf O O Hf O Hf O O Hf O O O O O O O Hf O O O O Hf Hf O O O O O Hf Hf O O O O O O O O Hf Hf Mg Mg Mg O O O Mg Pr O Pr Mg O O O Mg O O", "tags": "10110101010010101001100110010000001010010001110011011111001011010101111012222222211112211112212111111122111221212121221211121121221112221212222211111111111111111", "positions_angstrom": [[5.802, 9.93, 11.516], [0.029, 0.477, 6.095], [6.559, 2.504, 15.462], [2.045, 2.201, 9.869], [0.359, 4.674, 5.456], [9.716, 3.105, 10.763], [9.82, 3.483, 7.478], [8.695, 1.754, 11.547], [0.684, 6.24, 7.665], [7.386, 9.895, 11.892], [0.181, 1.954, 5.443], [3.672, 9.9, 7.747], [0.367, 6.942, 10.106], [10.15, 7.222, 5.467], [4.423, 3.819, 9.488], [7.643, 7.976, 5.545], [10.37, 5.798, 9.108], [6.54, 6.491, 7.343], [8.519, 3.264, 5.175], [5.449, 10.305, 9.922], [9.569, 1.479, 14.076], [5.299, 6.483, 8.355], [2.772, 0.63, 7.146], [9.726, 3.917, 12.194], [8.706, 0.16, 11.349], [7.267, 3.893, 7.397], [9.726, 9.904, 8.616], [3.878, 5.188, 13.939], [4.418, 3.445, 7.846], [9.18, 8.419, 5.971], [9.658, 9.838, 5.296], [4.358, 3.107, 6.276], [4.987, 6.878, 5.264], [2.139, 1.494, 8.374], [2.036, 1.231, 15.317], [1.559, 10.446, 6.303], [5.115, 8.451, 11.742], [0.732, 6.16, 6.035], [6.57, 6.749, 5.754], [5.257, 8.004, 8.866], [3.713, 6.039, 5.927], [9.44, 8.628, 7.59], [3.912, 6.239, 7.531], [5.004, 2.959, 10.717], [4.451, 9.373, 9.077], [2.654, 6.263, 14.088], [8.556, 4.02, 8.352], [9.779, 0.637, 7.539], [2.706, 1.345, 11.099], [2.47, 0.332, 16.767], [2.232, 6.563, 5.534], [0.46, 2.079, 10.33], [5.201, 5.301, 9.463], [10.081, 10.162, 12.225], [8.449, 3.22, 9.711], [3.544, 8.112, 11.485], [7.074, 5.351, 5.104], [8.817, 5.601, 8.675], [1.069, 2.378, 15.893], [9.993, 3.36, 5.866], [0.191, 4.454, 9.955], [3.866, 0.04, 19.111], [3.708, 4.437, 5.579], [0.657, 9.658, 9.348], [3.584, 1.677, 6.187], [3.97, 4.368, 15.307], [7.146, 3.866, 5.772], [2.761, 3.68, 9.761], [3.15, 8.922, 10.018], [8.694, 10.212, 9.792], [10.131, 0.014, 13.907], [5.812, 2.971, 5.542], [9.64, 5.575, 16.992], [0.642, 6.579, 22.843], [7.646, 6.578, 22.836], [4.145, 10.46, 21.365], [5.894, 2.624, 22.466], [7.645, 10.461, 21.367], [5.895, 4.095, 21.073], [9.397, 6.623, 20.88], [9.394, 2.624, 22.473], [7.061, 8.599, 15.493], [4.136, 9.483, 17.421], [8.921, 3.101, 17.696], [2.095, 8.137, 14.388], [5.896, 6.622, 20.88], [9.396, 4.095, 21.082], [4.288, 2.246, 12.629], [6.752, 0.999, 16.099], [0.754, 2.623, 18.793], [5.753, 7.171, 15.32], [7.645, 5.209, 21.363], [7.641, 3.772, 22.893], [8.048, 3.235, 15.223], [0.645, 5.211, 21.369], [7.802, 4.724, 17.013], [4.012, 8.451, 15.572], [4.218, 5.507, 19.221], [9.471, 1.542, 18.826], [2.382, 1.474, 18.764], [7.415, 5.923, 15.452], [5.094, 0.474, 12.447], [2.392, 1.375, 20.883], [2.394, 9.348, 21.082], [0.307, 9.327, 17.523], [0.631, 0.113, 19.156], [7.466, 5.844, 18.823], [0.643, 10.462, 21.369], [5.897, 1.372, 20.883], [5.684, 6.985, 18.834], [2.391, 6.626, 20.885], [3.403, 4.168, 12.771], [4.145, 5.21, 21.364], [1.128, 8.202, 16.114], [4.146, 6.576, 22.839], [6.053, 3.474, 16.711], [9.394, 9.346, 21.077], [4.146, 3.769, 22.891], [6.023, 8.865, 17.905], [5.896, 9.344, 21.076], [7.659, 9.921, 17.012], [0.785, 7.924, 18.814], [7.894, 0.194, 19.019], [0.644, 1.329, 22.844], [5.914, 2.6, 13.965], [2.204, 6.531, 18.823], [2.395, 2.623, 22.469], [9.558, 0.498, 17.032], [7.643, 9.02, 22.893], [0.642, 9.021, 22.894], [0.466, 7.327, 13.518], [2.562, 8.952, 12.483], [4.142, 4.397, 17.238], [2.394, 7.874, 22.47], [4.145, 9.018, 22.893], [0.645, 3.772, 22.896], [2.286, 5.233, 17.323], [7.645, 1.329, 22.842], [3.65, 2.747, 18.119], [4.144, 1.327, 22.838], [2.395, 4.096, 21.08], [9.394, 1.375, 20.886], [5.895, 7.872, 22.466], [9.394, 7.873, 22.466], [9.56, 6.717, 18.811], [8.44, 2.82, 13.254], [1.579, 7.989, 9.061], [3.714, 7.91, 18.449], [5.398, 6.146, 17.043], [0.588, 5.385, 19.326], [0.537, 4.231, 17.681], [1.24, 5.532, 12.054], [5.176, 6.143, 13.727], [9.305, 7.244, 15.172], [9.607, 2.172, 15.888], [9.358, 9.486, 14.816], [1.229, 10.489, 14.418], [3.213, 1.628, 14.313], [1.47, 10.244, 11.224], [9.042, 8.39, 17.511], [3.079, 6.64, 11.196]]}, "structure_after_r2SCAN": {"cell_angstrom": [10.5, 10.5, 28.0], "elements": "Si Si Si Si O Si O O O O O O O O Si O Si O O O O Si Si O Si O Si Si O Si O Si O O Si O O Si Si O Si O O O Si O Si O O O O O O O O Si O O O Si O O O O O O Si O O O Si O O O O Hf Hf Hf O O Hf O Hf O Hf O O Hf O O Hf Hf O O Hf Hf O O Hf Hf O O O O Hf O O Hf O Hf O O Hf O O O O O O O Hf O O O O Hf Hf O O O O O Hf Hf O O O O O O O O Hf Hf Mg Mg Mg O O O Mg Pr O Pr Mg O O O Mg O O", "tags": "10110101010010101001100110010000001010010001110011011111001011010101111012222222211112211112212111111122111221212121221211121121221112221212222211111111111111111", "positions_angstrom": [[5.722, 9.961, 11.506], [0.029, 0.477, 6.095], [6.355, 2.592, 15.228], [2.007, 2.259, 9.819], [0.359, 4.674, 5.456], [9.674, 3.08, 10.72], [9.82, 3.483, 7.478], [8.618, 1.742, 11.434], [0.684, 6.24, 7.665], [7.299, 9.922, 11.885], [0.181, 1.954, 5.443], [3.672, 9.9, 7.747], [0.21, 6.93, 10.127], [10.15, 7.222, 5.467], [4.394, 3.848, 9.451], [7.643, 7.976, 5.545], [10.358, 5.797, 9.07], [6.54, 6.491, 7.343], [8.519, 3.264, 5.175], [5.496, 10.324, 9.896], [9.273, 1.478, 13.921], [5.299, 6.483, 8.355], [2.772, 0.63, 7.146], [9.65, 3.903, 12.138], [8.602, 0.152, 11.269], [7.267, 3.893, 7.397], [9.726, 9.904, 8.616], [3.725, 5.243, 13.652], [4.418, 3.445, 7.846], [9.18, 8.419, 5.971], [9.658, 9.838, 5.296], [4.358, 3.107, 6.276], [4.987, 6.878, 5.264], [2.139, 1.494, 8.374], [1.845, 1.341, 15.088], [1.559, 10.446, 6.303], [5.025, 8.479, 11.744], [0.732, 6.16, 6.035], [6.57, 6.749, 5.754], [5.21, 8.0, 8.888], [3.713, 6.039, 5.927], [9.44, 8.628, 7.59], [3.912, 6.239, 7.531], [4.981, 2.95, 10.64], [4.469, 9.41, 9.064], [2.499, 6.313, 13.818], [8.556, 4.02, 8.352], [9.779, 0.637, 7.539], [2.652, 1.431, 11.075], [2.231, 0.422, 16.498], [2.232, 6.563, 5.534], [0.422, 2.06, 10.294], [5.191, 5.312, 9.471], [9.949, 10.145, 12.15], [8.399, 3.227, 9.696], [3.451, 8.224, 11.426], [7.074, 5.351, 5.104], [8.817, 5.601, 8.675], [0.844, 2.479, 15.623], [9.993, 3.36, 5.866], [0.178, 4.43, 9.903], [3.586, 0.117, 18.809], [3.708, 4.437, 5.579], [0.623, 9.636, 9.4], [3.584, 1.677, 6.187], [3.809, 4.429, 15.016], [7.146, 3.866, 5.772], [2.728, 3.724, 9.687], [3.163, 9.144, 10.033], [8.613, 10.179, 9.729], [9.959, 0.067, 13.794], [5.812, 2.971, 5.542], [9.371, 5.658, 16.685], [0.325, 6.638, 22.504], [7.329, 6.637, 22.497], [3.828, 10.519, 21.026], [5.578, 2.683, 22.127], [7.328, 10.521, 21.028], [5.578, 4.154, 20.734], [9.08, 6.682, 20.541], [9.077, 2.683, 22.133], [6.884, 8.668, 15.111], [3.88, 9.574, 17.134], [8.632, 3.225, 17.45], [1.903, 8.149, 14.231], [5.579, 6.681, 20.541], [9.079, 4.154, 20.742], [4.157, 2.289, 12.463], [6.485, 1.065, 15.799], [0.465, 2.703, 18.476], [5.555, 7.256, 15.008], [7.328, 5.268, 21.024], [7.324, 3.831, 22.554], [7.84, 3.331, 15.01], [0.328, 5.27, 21.029], [7.508, 4.827, 16.744], [3.794, 8.49, 15.294], [3.918, 5.585, 18.876], [9.169, 1.641, 18.529], [2.08, 1.549, 18.446], [7.171, 5.98, 15.136], [4.964, 0.492, 12.407], [2.075, 1.434, 20.544], [2.077, 9.407, 20.743], [0.0, 9.41, 17.202], [0.332, 0.192, 18.829], [7.183, 5.923, 18.542], [0.326, 10.521, 21.029], [5.58, 1.431, 20.544], [5.388, 7.065, 18.515], [2.074, 6.685, 20.546], [3.219, 4.232, 12.495], [3.828, 5.269, 21.025], [0.992, 8.21, 15.97], [3.83, 6.636, 22.499], [5.809, 3.536, 16.467], [9.077, 9.405, 20.738], [3.829, 3.828, 22.552], [5.763, 8.921, 17.539], [5.579, 9.403, 20.737], [7.408, 9.991, 16.692], [0.466, 8.037, 18.542], [7.592, 0.264, 18.691], [0.327, 1.388, 22.504], [5.809, 2.722, 13.696], [1.886, 6.657, 18.474], [2.078, 2.683, 22.129], [9.27, 0.616, 16.766], [7.326, 9.079, 22.554], [0.325, 9.081, 22.555], [0.258, 7.321, 13.362], [2.44, 9.031, 12.416], [3.862, 4.486, 16.96], [2.077, 7.933, 22.131], [3.828, 9.078, 22.553], [0.328, 3.831, 22.557], [2.017, 5.339, 16.973], [7.328, 1.388, 22.503], [3.347, 2.827, 17.8], [3.827, 1.386, 22.498], [2.078, 4.155, 20.74], [9.077, 1.434, 20.547], [5.578, 7.931, 22.127], [9.077, 7.932, 22.127], [9.266, 6.81, 18.512], [8.17, 2.858, 13.063], [1.636, 7.936, 9.371], [3.452, 7.998, 18.154], [5.187, 6.206, 16.73], [0.303, 5.474, 18.986], [0.276, 4.322, 17.376], [1.046, 5.558, 11.979], [4.999, 6.209, 13.408], [9.07, 7.273, 14.958], [9.386, 2.285, 15.661], [9.334, 9.539, 14.825], [1.072, 10.613, 14.184], [3.065, 1.748, 14.155], [1.367, 10.375, 11.201], [8.751, 8.442, 17.217], [2.815, 6.864, 10.905]]}, "notes_on_the_results": {"known_limit": "Where our DFT code holds a lanthanide's 4f shell in the core, it uses pslibrary's PAW files with an added f projector. That projector was set by agreement with VASP, so a repeat in VASP isn't wholly independent. "}, "run_times": ["melt and quench of 2 cells with the learned potential PET-MAD, 64 runs (161 atoms): 2,188 to 4,863 s each on 4 vCPUs (AMD EPYC, Intel Xeon).", "r²SCAN relaxation in our DFT code, 128 runs (161 atoms): 121 to 919 s each on 16 vCPUs (AMD EPYC, Intel Xeon).", "HSE06 single point in our DFT code, 4 runs (161 atoms): 596 to 662 s each on 16 vCPUs (AMD EPYC)."]}